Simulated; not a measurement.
{"material": "amorphous Al₈₆Ti₁₄ oxide", "nominal_atomic_percent": {"Al": 33.46, "O": 61.09, "Ti": 5.45}, "how_its_cells_were_made": "The learned potential PET-MAD-S 1.6 cooled 6 melts of about 102 atoms (starting temperature 3000 to 3500 K) at 66 to 78 K/ps, with its pressure corrected to DFT's, to 45% of their starting temperature, and then to 300 K in a few ps. VASP, in r²SCAN+rVV10 without spin, then relaxed each glass's atoms and volume at 0 K. Springs kept the hot anions from pairing. So fast a quench leaves more disorder than a real glass has, and the composition may really crystallise or unmix.", "cells": 6, "density": {"method": "The volume that VASP's r²SCAN+rVV10 gave after the learned potential's quench.", "known_error": "It was 4% from the measured density (root mean square) in 45 oxide glasses and dense films.", "g_per_cm3": 3.34}, "thermal_conductivity": {"method": "Calculated by the harmonic theory of Allen and Feldman, in r²SCAN+rVV10 without spin, by our plane-wave PAW DFT code. That relaxed each cell's atoms again at its volume, to 0.003 eV/Å, and found its force constants by perturbation theory, at 500 eV and Γ. They were interpolated to 4×4×4 wavevectors, with the long-ranged forces of the Born charges. A mode's diffusivity sums its couplings to the others by the heat flux, and we gave that sum's delta function a Gaussian's standard deviation of 1.5 meV, which is four spacings of the lower half of the modes. The modes have Bose–Einstein statistics, and the structure is frozen at every temperature. Anharmonicity, the long free paths of sound waves, any electrons' heat and a film's interfaces are left out.", "known_error": "It usually reads low, and it failed its check on films. For about 55 bulk oxide glasses at room temperature, it gave a median 0.8 of the measured value, and 0.65 to 1.1 for eight in ten. About a quarter of those were measured as diffusivities, which we multiplied by our own heat capacities. For 19 oxide and nitride films the median was 0.8 too, but that range was 0.5 to 1.6, and it predicted the changes between one laboratory's films no better than assuming none. In–Zn and In–Ga–Zn oxides read 0.45 to 0.75, and no oxide of Hf or Zr could be checked. Other temperatures are nearly unchecked, and the cold values can be much lower still, as Si₃N₄'s was at 100 K.", "numerical_tests": "In tests on three to fourteen oxide cells each, other k-points, a higher cutoff or HSE06 moved the value at 300 K by under 2%. Twice the atoms moved Al₂O₃'s by 2%, and SiO₂'s by −1 ± 8%. VASP's force constants, with our own sum, agreed within 3% in two cells.", "cautions": ["Some of these results are doubtful; see the notes after them."], "at_300_k_w_per_m_k": 1.52, "its_standard_error_over_the_cells": 0.03, "by_cell_at_300_k_w_per_m_k": {"1": 1.58, "2": 1.55, "3": 1.6, "4": 1.48, "5": 1.45, "6": 1.45}, "thermal_diffusivity_at_300_k_mm2_per_s": 0.597, "by_temperature_w_per_m_k": {"100 K": 0.563, "150 K": 0.906, "200 K": 1.17, "250 K": 1.37, "300 K": 1.52, "400 K": 1.71, "500 K": 1.81, "600 K": 1.88}, "notes_on_the_results": {"cautions": ["In cells 1, 2, 3 and 4, halving or doubling the Gaussian changes the value at 100 K by 11 to 15%."]}}, "minimum_thermal_conductivity": {"method": "Cahill and Pohl's formula, for comparison, with the speeds of sound from Voigt's averages of VASP's r²SCAN+rVV10 elastic constants. For those a learned potential proposed how the ions follow a strain.", "known_error": "For about 75 oxides and nitrides, the value at 300 K was a median 1.0 times the measured one, and 0.7 to 1.6 for eight in ten. Such cells' Young's moduli average about a fifth under the measured ones, so the speeds are probably a tenth low.", "longitudinal_and_transverse_speeds_km_per_s": [8.13, 4.44], "at_300_k_w_per_m_k": 1.4, "at_high_temperature_w_per_m_k": 2.0}, "thermodynamics": {"method": "Our harmonic sums over the same r²SCAN+rVV10 modes of our DFT code, at constant volume.", "known_error": "They weren't checked against measurements. They leave out anharmonicity, expansion, the glass transition and the configurational entropy.", "heat_capacity_j_per_g_k": {"100 K": 0.214, "150 K": 0.385, "200 K": 0.538, "250 K": 0.663, "300 K": 0.761, "400 K": 0.895, "500 K": 0.976, "600 K": 1.03}, "vibrational_entropy_at_300_k_j_per_k_and_mole_of_atoms": 13.3, "zero_point_energy_mev_per_atom": 89.0}, "vibrations": {"method": "Our sums over the same harmonic r²SCAN+rVV10 modes and Allen–Feldman diffusivities of our DFT code, with the cells pooled. A participation ratio is 1 where all atoms share a mode's energy equally.", "known_error": "They weren't checked against measurements. In four cells of various glasses, VASP's wavenumbers agreed within about 5 cm⁻¹ (root mean square). So small a cell describes the lowest band poorly, and overstates a localised mode's participation ratio.", "columns": ["per cent of the modes", "their mean diffusivity in mm²/s", "per cent of the conductivity at 300 K", "their mean participation ratio at Γ", "per cent of the infrared intensity at Γ, by the Born charges of every cell"], "by_wavenumber_per_cm": {"0 to 100": [2.0, 1.539, 8.0, 0.27, 0.3], "100 to 200": [10.4, 0.782, 19.9, 0.47, 2.0], "200 to 300": [15.0, 0.664, 22.6, 0.5, 5.2], "300 to 400": [15.1, 0.622, 19.2, 0.5, 12.0], "400 to 500": [13.0, 0.557, 12.8, 0.48, 13.3], "500 to 600": [12.3, 0.455, 8.3, 0.44, 17.7], "600 to 700": [11.3, 0.327, 4.5, 0.38, 21.3], "700 to 800": [9.5, 0.278, 2.5, 0.31, 16.7], "800 to 900": [7.5, 0.278, 1.6, 0.24, 7.8], "900 to 1000": [3.6, 0.245, 0.5, 0.12, 3.6], "1000 to 1100": [0.2, 0.102, 0.0, 0.03, 0.2]}}, "dielectric_response": {"method": "Perturbation theory in r²SCAN+rVV10 by our DFT code, on a shifted 2×2×2 mesh, with the ions' part from the harmonic modes at Γ. One soft mode can dominate that part in a cell, so these are medians over every cell.", "known_error": "These weren't themselves checked against measurements. In 356 oxide cells both constants were a median 2% above those of a method in VASP, whose static constant erred by about 25% against measured oxides. That one was 1.6 to 1.8 times too high for five of nine films with much La or Zr, and only 0.4 to 0.6 of the four highest measured constants, those of Nb₂O₅, SrTa₂O₆, LaLuO₃ and a bismuth borate.", "electronic_dielectric_constant": 3.18, "static_dielectric_constant": 10.5, "mean_born_charges_e": {"Al": 2.88, "O": -1.95, "Ti": 4.08}}, "run_times": ["r²SCAN+rVV10 relaxation, perturbation theory with a field and Allen–Feldman sums in our DFT code, 6 runs (100 to 103 atoms): 337 to 393 s each on 16 vCPUs (AMD EPYC)."]}